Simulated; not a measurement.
{"formula": "YNi6P4", "space_group": "P-6m2", "property": "orbital make-up of the electronic states", "method": {"name": "r²SCAN, with Löwdin's projections of the states", "program": "our DFT code", "known_error": "In our tests on 61 crystals, our DFT code and VASP agreed within 0.05 eV on a centre and 1 point on a share nine times in ten, but another choice of orbitals often changes a share by 10 to 60% of itself, and typically moves a centre by 0.1 eV, or by 0.3 for an early metal's d and 0.7 for a metal's p."}, "notes": ["Our DFT code projects the states on free atoms' orbitals, made orthogonal by Löwdin's method, and our own script averages over energy, so counts and shares are approximate.", "A shell's centre is the mean energy of the middle 80% of its filled states, over all its element's atoms, and its marks are the means around their 10% and 90% points. Its count includes its share of the bonds, so a formally empty shell has one too.", "Energies are from the Fermi level, and states are counted down to −12 eV, or −17 for Y 4d and P 3p. A shell may have gaps between its marks, so its centre is a mean and needn't be a level. Weight in a distant band can pull a mark far out, and the centre too.", "Densities of states are of both spins, and are converged to about 5%, except beside narrow peaks and in dips. Those at the Fermi level are averaged over about 0.1 eV, so beside a steep edge they take in its tail.", "The rest of the states lies in shells that aren't named, such as most elements' outer s, or in no orbital, as between the atoms. Most metals' empty p shells aren't projected on, so their neighbours' counts and shares take in part of that weight.", "The d shell of Y is wide enough to take in part of the neighbours' states, so its weight in the filled states and at the Fermi level can be too high."], "values": {"filled_shells": {"Y 4d": {"electrons_per_atom": 2.5, "centre_eV": -4.09, "lower_mark_eV": null, "upper_mark_eV": -0.7}, "Ni 3d": {"electrons_per_atom": 8.9, "centre_eV": -2.65, "lower_mark_eV": -4.8, "upper_mark_eV": -1.1}, "P 3p": {"electrons_per_atom": 3.8, "centre_eV": -5.44, "lower_mark_eV": -7.7, "upper_mark_eV": -1.8}}, "states_at_the_fermi_level_per_eV_per_atom": 0.37, "mean_states_per_eV_per_atom_in_ranges_from_the_fermi_level": {"−1.5 to 0 eV": 0.63, "−0.3 to 0 eV": 0.43, "0 to 0.3 eV": 0.48, "0 to 1.5 eV": 0.44}, "shares_at_the_fermi_level_percent": {"Ni 3d": 59, "P 3p": 26, "Y 4d": 6, "the rest": 9}, "states_at_the_fermi_level_per_eV_per_atom_of_its_element": {"Y 4d": 0.24, "Ni 3d": 0.4, "P 3p": 0.26}}, "structure": {"cell": {"a": 6.564, "c": 3.595}, "sites": [["Y", "1a", 0, 0, 0], ["Ni", "3j", 0.5368, 0.4632, 0], ["Ni", "3k", 0.2031, 0.7969, 0.5], ["P", "1c", "1/3", "2/3", 0], ["P", "3k", 0.8107, 0.1893, 0.5]], "relaxed_in": "r²SCAN", "starting_structure": "a calculated one from the Alexandria database"}, "ground_state": {"method": "r²SCAN", "program": "our DFT code", "energy_above_hull_meV_per_atom": 72, "magnetic_order": "none"}, "notes_on_the_results": {"notes": ["Part of Y 4d lies far down, among the s bands, which pull its lower mark down to −10.6 eV, so that isn't given as a value.", "Within 1.5 eV of the Fermi level the density of states, per eV and atom and averaged over about 0.1 eV, is highest (0.84) at −0.45 eV. It stays above half of that from −0.62 to −0.12 eV. Within 1.5 eV of the Fermi level it is lowest (0.27) at +1.10 eV."]}, "run_times": {"this_property": ["Our DFT code, r²SCAN single point with density of states (11 atoms, 360 k-points, 2,592-point k-mesh for the density of states): 20 s on 16 vCPUs (AMD EPYC)."]}}